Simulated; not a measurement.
{"material": "LaIrSi3", "space_group": "I4mm (107)", "method": "Plane-wave PAW DFT in our DFT code, on a perfect, fully ordered crystal, which may really be disordered, or stable only at another pressure or temperature. The main method, r²SCAN, relaxed it at 0 K within its space group, and searched its primitive cell for a lower electronic or magnetic state. Its Fermi surface is in r²SCAN, PBEsol, LAK (the meta-GGA of Lebeda, Aschebrock and Kümmel), HSE06 and r²SCAN with spin–orbit coupling, all from that structure and any moments, with no further search. Spin–orbit coupling is left out unless it's named. The interpolated bands were cut into sheets at a row of energies, for a thermal mean at 295 K, and Chambers's formula was summed over the electrons' semiclassical orbits on them, without magnetic breakdown. Except in any section on phonons, the scattering isn't calculated. Every state is assumed to have either the same mean free path λ or the same relaxation time, whose size then cancels from the weak-field Hall coefficient.", "definitions": "The Hall tensor R is that of E = (R B) × J, and is negative for electrons. Its mean is a third of its trace. The Hall density is 1/|eR|, from that mean, and counts the carriers only for a single round pocket. ρλ is the resistivity times an equal path, and its mean is that of the mean conductivity. The Hall mobility is the size of the mean R over the mean resistivity, so in an anisotropic metal it mixes directions. It's left out where the anisotropy is extreme, or puts it above the mobility for every choice of axes. The ballistic conductance is per area of the named plane. x lies along a, y in the plane of a and b, and z at right angles to both.", "tests": "Our tests, as shares of a Hall tensor's largest component (or of 0.5e-10 m³/C, if that is more), for assumed scattering: in the main method, finer meshes and sheets moved about 4,000 metals' tensors at 0 K by a median 0.3%, about one in 100 by over 10%, and the worst by 56%. Our own sum over the triangles stands in for the orbits where the usual sheets failed, where ρλ differs over tenfold between directions, or where the tensors at 0 and 295 K lie very far apart. In PBEsol, VASP with BoltzTraP2 repeated 131 cells of up to 8 atoms within a median 2.5% for equal paths and 5% for equal times, though a tenth were over about 20% off, and the worst 73%. The finer settings moved the mean transverse magnetoresistance at 100 T nm by a median 0.3% of itself and up to 20%, where it's over 0.001%. HSE06's k-mesh is twice as coarse as the others', and neither it nor the phonons' meshes were tested.", "lab_check": "Our Hall coefficients missed their lab check, which was fixed beforehand for equal paths. In 15 nonmagnetic compounds at room temperature, two of them silicides and none an aluminide, the main method's differed from the measured ones by a median 59%, with one sign wrong, and 5 of 14 elements' signs were wrong too. For equal times the compounds' differed by 57%, with no sign wrong. With the phonons' own scattering they differed by 39%, with no sign wrong, in the 14 that gave a value. Most of the measurements are of films or were read off figures, and three doubtful ones were left out. Other studies of three of our worst misses, which we looked for only afterwards, differ from those used by up to tenfold and lie nearer to ours, so these figures may overstate our errors up to twofold.", "series": ["Crystals in I4mm with 1 Ir, 1+2 Si and 1 X in the primitive cell: Hall coefficients", "Crystals in I4mm with 1 La, 1+2 Si and 1 X in the primitive cell: Hall coefficients"], "doubts": ["Some of these results are doubtful; see the notes after them."], "with_the_phonons'_scattering": "Its phonons weren't calculated, so its stability is unchecked too.", "Hall_coefficient_at_295_K_for_assumed_scattering_1e-10_m3_C": {"r²SCAN": {"equal_mean_free_paths": {"field along a": 1.12, "field along c": 2.74, "mean": 1.66}, "equal_relaxation_times": {"field along a": 1.26, "field along c": 3.23, "mean": 1.92}}, "PBEsol": {"equal_mean_free_paths": {"field along a": 0.446, "field along c": 3.15, "mean": 1.35}, "equal_relaxation_times": {"field along a": 0.538, "field along c": 3.82, "mean": 1.63}}, "LAK": {"equal_mean_free_paths": {"field along a": 1.27, "field along c": 2.44, "mean": 1.66}, "equal_relaxation_times": {"field along a": 1.31, "field along c": 2.96, "mean": 1.86}}, "HSE06": {"equal_mean_free_paths": {"field along a": 0.477, "field along c": 3.07, "mean": 1.34}, "equal_relaxation_times": {"field along a": 0.861, "field along c": 3.01, "mean": 1.58}}, "r²SCAN with spin–orbit coupling": {"equal_mean_free_paths": {"field along a": 0.436, "field along c": 1.72, "mean": 0.865}, "equal_relaxation_times": {"field along a": 0.0, "field along c": 1.05, "mean": 0.35}}}, "its_mean_for_equal_paths": {"sign": "All 5 methods with a value have it positive, though they share that assumption.", "range_across_methods_1e-10_m3_C": 0.795, "as_percent_of_their_mean_size": 58.0}, "from_that_mean": {"r²SCAN": {"sign": "as of holes", "Hall_density_1e22_per_cm3": 3.75, "Hall_density_per_atom": 0.681, "Hall_mobility_for_each_nm_of_path_cm2_V_s": 0.868}, "PBEsol": {"sign": "as of holes", "Hall_density_1e22_per_cm3": 4.63, "Hall_density_per_atom": 0.84, "Hall_mobility_for_each_nm_of_path_cm2_V_s": 0.695}, "LAK": {"sign": "as of holes", "Hall_density_1e22_per_cm3": 3.76, "Hall_density_per_atom": 0.681, "Hall_mobility_for_each_nm_of_path_cm2_V_s": 0.864}, "HSE06": {"sign": "as of holes", "Hall_density_1e22_per_cm3": 4.65, "Hall_density_per_atom": 0.844, "Hall_mobility_for_each_nm_of_path_cm2_V_s": 0.674}, "r²SCAN with spin–orbit coupling": {"sign": "as of holes", "Hall_density_1e22_per_cm3": 7.22, "Hall_density_per_atom": 1.31, "Hall_mobility_for_each_nm_of_path_cm2_V_s": 0.423}}, "by_band_in_r²SCAN_for_equal_paths": {"about": "The bands near the Fermi level, upwards in energy, but for those with next to no part. Two that a screw axis sticks together on a face of the zone count as one.", "bands": [{"percent_of_the_conductivity": 9.6, "part_of_the_mean_Hall_coefficient_1e-10_m3_C": 2.39}, {"percent_of_the_conductivity": 37.7, "part_of_the_mean_Hall_coefficient_1e-10_m3_C": 2.4}, {"percent_of_the_conductivity": 52.7, "part_of_the_mean_Hall_coefficient_1e-10_m3_C": -3.13}]}, "magnetoresistance": {"about": "The rise of the resistivity in a field, in % and to no finer than 0.001, for equal paths. It depends only on the field times the path. A mean is over fields and currents along x, y and z. These values have no lab check.", "transverse_mean": {"r²SCAN": {"100 T nm": 0.81, "1000 T nm": 31.0}, "PBEsol": {"100 T nm": 0.93, "1000 T nm": 32.0}, "LAK": {"100 T nm": 0.79, "1000 T nm": 30.0}, "HSE06": {"100 T nm": 0.81, "1000 T nm": 31.0}, "r²SCAN with spin–orbit coupling": {"100 T nm": 0.79, "1000 T nm": 29.0}}, "longitudinal_mean": {"r²SCAN": {"100 T nm": 0.34, "1000 T nm": 11.0}, "PBEsol": {"100 T nm": 0.37, "1000 T nm": 11.0}, "LAK": {"100 T nm": 0.33, "1000 T nm": 11.0}, "HSE06": {"100 T nm": 0.29, "1000 T nm": 9.9}, "r²SCAN with spin–orbit coupling": {"100 T nm": 0.34, "1000 T nm": 11.0}}, "in_r²SCAN_at_100_T_nm": {"field along x": {"current along x": 0.41, "current along y": 0.88, "current along z": 0.6}, "field along y": {"current along x": 0.88, "current along y": 0.41, "current along z": 0.6}, "field along z": {"current along x": 0.96, "current along y": 0.96, "current along z": 0.19}}}, "Fermi_surface": {"r²SCAN": {"rho_lambda_1e-16_ohm_m2": {"along a": 19.8, "along c": 18.0, "mean": 19.2}, "mean_speed_1e5_m_s": 6.46, "ballistic_conductance_1e15_S_m2": {"(001)": 0.385, "(100)": 0.376, "(110)": 0.385, "(101)": 0.393, "(111)": 0.385}}, "PBEsol": {"rho_lambda_1e-16_ohm_m2": {"along a": 19.7, "along c": 18.9, "mean": 19.4}, "mean_speed_1e5_m_s": 5.95, "ballistic_conductance_1e15_S_m2": {"(001)": 0.373, "(100)": 0.374, "(110)": 0.384, "(101)": 0.39, "(111)": 0.384}}, "LAK": {"rho_lambda_1e-16_ohm_m2": {"along a": 20.0, "along c": 17.9, "mean": 19.2}, "mean_speed_1e5_m_s": 6.62, "ballistic_conductance_1e15_S_m2": {"(001)": 0.386, "(100)": 0.373, "(110)": 0.383, "(101)": 0.39, "(111)": 0.382}}, "HSE06": {"rho_lambda_1e-16_ohm_m2": {"along a": 20.3, "along c": 19.2, "mean": 19.9}, "mean_speed_1e5_m_s": 7.44, "ballistic_conductance_1e15_S_m2": {"(001)": 0.366, "(100)": 0.365, "(110)": 0.373, "(101)": 0.379, "(111)": 0.373}}, "r²SCAN with spin–orbit coupling": {"rho_lambda_1e-16_ohm_m2": {"along a": 21.3, "along c": 18.9, "mean": 20.5}, "mean_speed_1e5_m_s": 6.31, "ballistic_conductance_1e15_S_m2": {"(001)": 0.362, "(100)": 0.348, "(110)": 0.358, "(101)": 0.366, "(111)": 0.358}}}, "at_0_K": {"Hall_coefficient_1e-10_m3_C": {"r²SCAN": {"equal_mean_free_paths": {"field along a": 0.72, "field along c": 2.93, "mean": 1.46}, "equal_relaxation_times": {"field along a": 1.27, "field along c": 3.27, "mean": 1.94}}}, "largest_change_of_a_component_with_finer_meshes_and_sheets_in_r²SCAN": {"equal_mean_free_paths": {"1e-10_m3_C": 0.006, "percent_of_the_largest_component": 0.2}, "equal_relaxation_times": {"1e-10_m3_C": 0.003, "percent_of_the_largest_component": 0.1}}}, "copper_calculated_likewise": {"Hall_coefficient_at_295_K_1e-10_m3_C": {"with_the_phonons'_scattering": {"r²SCAN": -0.399, "PBEsol": -0.389, "RPBE": -0.477}, "equal_mean_free_paths": {"r²SCAN": -0.357, "PBEsol": -0.358, "LAK": -0.35, "HSE06": -0.375}, "equal_relaxation_times": {"r²SCAN": -0.452, "PBEsol": -0.453, "LAK": -0.444, "HSE06": -0.472}}, "transverse_magnetoresistance_at_100_T_nm_percent": {"r²SCAN": 0.027, "PBEsol": 0.027, "LAK": 0.027, "HSE06": 0.028}}, "structure_in_r²SCAN": {"conventional_cell": {"lengths_A": [4.287, 4.287, 9.8738], "angles_deg": [90.0, 90.0, 90.0]}, "primitive_vectors_A": [[-2.1435, 2.1435, 4.9369], [2.1435, -2.1435, 4.9369], [2.1435, 2.1435, -4.9369]], "fractional_sites": [["La", 0.0002, 0.0002, 0.0], ["Ir", 0.3443, 0.3443, 0.0], ["Si", 0.5858, 0.5858, 0.0], ["Si", 0.7367, 0.2367, 0.5], ["Si", 0.2367, 0.7367, 0.5]]}, "notes_on_the_results": {"doubts": ["In r²SCAN its bands' parts of the mean Hall coefficient for equal paths nearly cancel, so unequal scattering could change even its sign."]}, "run_times": ["relaxation of the crystal in our DFT code, with no result as it ran out of memory: 493 s on 32 vCPUs (AMD EPYC).", "r²SCAN relaxation of the crystal, with a search for lower electronic states, in our DFT code (5 atoms): 64 s on one H100.", "r²SCAN Fermi sheets at 295 K, with their orbits in a magnetic field, in our DFT code (5 atoms): 142 s on 16 vCPUs (Intel Xeon).", "r²SCAN Fermi sheets at 0 K, with their orbits in a magnetic field, in our DFT code, 2 runs (5 atoms): 71 to 189 s each on 16 vCPUs (Intel Xeon).", "PBEsol Fermi sheets at 295 K, with their orbits in a magnetic field, in our DFT code (5 atoms): 111 s on 16 vCPUs (Intel Xeon).", "LAK Fermi sheets at 295 K, with their orbits in a magnetic field, in our DFT code (5 atoms): 114 s on 16 vCPUs (Intel Xeon).", "HSE06 Fermi sheets at 295 K, with their orbits in a magnetic field, in our DFT code (5 atoms): 79 s on 16 vCPUs (AMD EPYC).", "r²SCAN with spin–orbit coupling Fermi sheets at 295 K, with their orbits in a magnetic field, in our DFT code (5 atoms): 159 s on 16 vCPUs (AMD EPYC)."]}